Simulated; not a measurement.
{"material": "amorphous Hf₉₃Al₇ oxide", "family": "amorphous high-κ oxides", "design": {"base": "Hf", "second": "Al", "second_percent": 7, "third": null, "third_percent": 0, "fourth": null, "fourth_percent": 0, "nitrogen": 0}, "nominal_atomic_percent": {"Al": 2.36, "Hf": 31.37, "O": 66.27}, "method": "One cell of this glass, which learned potentials quenched from the melt and DFT then relaxed. One cell's values scatter about the glass's. Springs kept the hot anions from pairing. So fast a quench leaves more disorder than a real glass has, and the composition may really crystallise or unmix. VASP then calculated the cells in r²SCAN+rVV10 at one k-point, without spin. A cell counts as relaxed if no force is over 0.15 eV/Å. A learned potential proposes how the ions follow a strain or a field, and directions in which it slides are pinned. That can leave one cell's modulus a fifth too high. The moduli are Voigt's averages, an upper bound. Neighbours are counted within 1.32 times the cation's usual distance to its three nearest anions, and their means are over the cations. The mean bond length averages each kind of bond's median. The formation energy is from the elements' crystals and molecules, whose runs had their own cutoff and k-meshes, with no correction. The electrons' responses are plain r²SCAN's. The spectrum is of independent electrons on a finer mesh, with the empty bands raised by HSE06's shift. Tauc's line is fitted where α is 30,000 to 200,000 per cm, and no gap is given where it ends well below the cells' lowest transitions. The index is at 633 nm, from ε∞ in a finite field, with that spectrum's dispersion.", "check_against_measurements": {"summary": "Against measurements on dense films and bulk glasses of oxides and oxynitrides, this method's mean error, and its root-mean-square error in a change, were: density 1% low and 5% (45 cases); Young's modulus 18% low and 21% (29 cases); index 1% high and 3% (34 cases); dielectric constant κ 3% low and 37% (76 cases); Tauc gap 13% low and 23% (31 cases, and 1 with no value). Over amorphous materials of all sorts, they were 1% high and 2% for 50 bond lengths, and 1% high and 13% for 53 coordination numbers. No formation energy or thermal conductivity was compared.", "properties": {"density": {"bar": "met", "least_change_taken_as_resolved": "12%"}, "Young's modulus": {"bar": "missed, with an error in a change of 21% (23% among films), against a bar of 11% and 64% for predicting no change", "least_change_taken_as_resolved": "26%"}, "refractive index": {"bar": "missed, with an error in a change of 4.1% among films, against a bar of 3.5% and 19% for predicting no change", "least_change_taken_as_resolved": "7%"}, "dielectric constant κ": {"bar": "missed, with an error in a change of 37% (45% among films), against a bar of 15% and 90% for predicting no change", "least_change_taken_as_resolved": "57%"}, "Tauc gap": {"bar": "missed, with an error in a change of 23%, against a bar of 9% and 39% for predicting no change", "least_change_taken_as_resolved": "26%"}, "mean bond length": {"bar": "missed, with an error in a change of 2.7% among films, against a bar of 2% and 22% for predicting no change", "least_change_taken_as_resolved": "4%"}, "mean coordination number": {"bar": "missed, with an error in a change of 13% (15% among films), against a bar of 10% and 69% for predicting no change", "least_change_taken_as_resolved": "17%"}}}, "atoms_in_the_cell": {"Al": 2, "Hf": 31, "O": 65}, "density_g_per_cm3": 9.225, "youngs_modulus_gpa": 134.159, "mean_coordination": 6.212, "mean_bond_length_angstrom": 2.088, "formation_energy_ev_per_atom": -3.7, "static_dielectric_constant": 20.507, "refractive_index": 2.083, "tauc_gap_ev": 5.573, "bulk_modulus_gpa": 160.114, "shear_modulus_gpa": 49.311, "electronic_dielectric_constant": 4.216, "hse06_gap_between_levels_at_gamma_ev": 5.509, "failures": [], "structure_from_the_learned_potential": {"cubic_cell_side_angstrom": 10.626, "positions_angstrom": {"Al": [[8.326, 2.839, 5.194], [1.569, 3.758, 7.329]], "Hf": [[9.957, 7.714, 3.973], [5.866, 8.984, 7.717], [3.132, 8.73, 9.83], [2.704, 9.567, 2.543], [8.583, 7.542, 8.799], [2.201, 2.255, 4.442], [0.491, 1.017, 9.256], [0.335, 1.681, 1.989], [4.974, 0.419, 4.926], [1.243, 10.123, 5.552], [7.549, 1.018, 9.63], [7.856, 10.611, 3.69], [9.299, 4.079, 9.526], [4.445, 6.051, 7.318], [6.681, 7.537, 4.398], [9.479, 9.536, 0.777], [1.468, 7.083, 7.516], [5.881, 8.94, 0.603], [9.313, 5.353, 6.446], [4.599, 6.289, 1.891], [2.384, 6.526, 4.171], [5.821, 3.716, 10.421], [10.541, 4.556, 3.393], [3.477, 0.854, 7.998], [8.923, 10.344, 6.951], [7.589, 4.572, 2.233], [2.177, 4.074, 10.242], [0.814, 6.886, 0.739], [5.999, 3.312, 7.32], [5.286, 3.827, 4.144], [4.523, 1.606, 1.683]], "O": [[6.105, 5.479, 0.818], [0.308, 0.178, 0.487], [9.3, 10.08, 9.143], [2.432, 0.954, 2.062], [1.905, 2.422, 8.454], [9.039, 5.842, 2.782], [8.366, 5.574, 8.483], [10.13, 7.052, 7.45], [2.451, 5.042, 8.267], [7.908, 8.614, 7.219], [3.799, 3.056, 0.273], [9.512, 3.191, 2.351], [0.203, 5.091, 10.438], [9.291, 0.378, 2.36], [9.874, 9.368, 5.364], [4.398, 7.609, 0.307], [2.854, 6.473, 6.102], [5.628, 3.395, 2.057], [9.805, 3.786, 5.087], [10.521, 4.201, 7.724], [10.344, 8.266, 2.063], [6.024, 1.628, 0.236], [6.146, 5.706, 3.502], [3.675, 5.11, 3.485], [3.233, 10.224, 4.378], [6.744, 8.074, 9.459], [0.131, 0.509, 7.193], [4.077, 2.173, 3.726], [6.098, 0.698, 3.114], [2.251, 10.529, 9.298], [2.581, 1.144, 6.181], [1.999, 8.576, 0.945], [6.053, 7.896, 2.288], [7.965, 3.94, 0.387], [4.7, 2.257, 8.396], [4.028, 7.775, 8.239], [8.178, 8.643, 3.442], [4.384, 10.112, 1.444], [7.152, 2.975, 8.964], [6.405, 9.582, 5.002], [1.399, 3.289, 2.888], [1.589, 7.431, 9.439], [1.031, 6.148, 2.673], [7.314, 3.401, 3.898], [0.294, 6.125, 5.079], [4.869, 9.915, 9.391], [5.066, 4.628, 6.012], [1.794, 8.91, 6.999], [5.323, 4.829, 8.68], [9.335, 2.022, 9.385], [5.711, 7.331, 6.317], [4.635, 10.31, 6.806], [8.399, 1.082, 5.348], [1.34, 8.515, 4.114], [5.702, 2.18, 5.649], [0.869, 2.578, 0.159], [7.556, 10.128, 0.532], [3.6, 7.708, 3.106], [9.664, 7.674, 10.447], [0.713, 0.962, 4.088], [7.836, 3.844, 6.55], [1.964, 3.769, 5.65], [8.332, 6.702, 5.194], [2.72, 5.63, 0.735], [7.089, 0.314, 7.854]]}}, "structure_relaxed_by_dft": {"cubic_cell_side_angstrom": 10.605, "positions_angstrom": {"Al": [[8.328, 2.826, 5.181], [1.579, 3.741, 7.311]], "Hf": [[9.939, 7.69, 3.967], [5.853, 8.958, 7.688], [3.112, 8.703, 9.801], [2.665, 9.549, 2.534], [8.565, 7.543, 8.781], [2.19, 2.227, 4.427], [0.502, 1.01, 9.244], [0.311, 1.677, 1.988], [4.951, 0.428, 4.92], [1.247, 10.093, 5.557], [7.523, 1.014, 9.613], [7.817, 10.585, 3.662], [9.267, 4.058, 9.489], [4.442, 6.033, 7.305], [6.669, 7.523, 4.379], [9.457, 9.515, 0.769], [1.455, 7.043, 7.498], [5.856, 8.943, 0.601], [9.286, 5.346, 6.433], [4.576, 6.286, 1.875], [2.387, 6.523, 4.168], [5.813, 3.711, 10.399], [10.519, 4.553, 3.387], [3.493, 0.836, 8.006], [8.902, 10.326, 6.921], [7.574, 4.57, 2.232], [2.167, 4.067, 10.221], [0.799, 6.867, 0.74], [6.002, 3.302, 7.304], [5.272, 3.83, 4.133], [4.503, 1.608, 1.682]], "O": [[6.088, 5.474, 0.815], [0.313, 0.172, 0.493], [9.274, 10.02, 9.129], [2.414, 0.971, 2.076], [1.912, 2.412, 8.443], [9.027, 5.852, 2.775], [8.344, 5.57, 8.453], [10.1, 7.053, 7.431], [2.466, 5.029, 8.25], [7.885, 8.595, 7.187], [3.785, 3.052, 0.277], [9.472, 3.19, 2.348], [0.198, 5.071, 10.427], [9.267, 0.381, 2.35], [9.863, 9.333, 5.366], [4.388, 7.603, 0.3], [2.855, 6.462, 6.094], [5.628, 3.392, 2.056], [9.799, 3.774, 5.08], [10.522, 4.203, 7.715], [10.34, 8.268, 2.067], [6.005, 1.629, 0.237], [6.132, 5.704, 3.481], [3.671, 5.109, 3.475], [3.211, 10.219, 4.361], [6.728, 8.086, 9.443], [0.135, 0.5, 7.188], [4.068, 2.176, 3.72], [6.06, 0.7, 3.086], [2.234, 10.5, 9.283], [2.588, 1.134, 6.173], [1.992, 8.544, 0.935], [6.049, 7.903, 2.278], [7.956, 3.951, 0.379], [4.715, 2.244, 8.395], [4.047, 7.758, 8.226], [8.171, 8.623, 3.435], [4.338, 10.098, 1.427], [7.154, 2.971, 8.954], [6.394, 9.576, 4.979], [1.382, 3.278, 2.886], [1.587, 7.387, 9.42], [1.025, 6.145, 2.683], [7.301, 3.423, 3.916], [0.304, 6.104, 5.084], [4.836, 9.922, 9.355], [5.103, 4.638, 5.998], [1.808, 8.88, 7.009], [5.316, 4.813, 8.665], [9.314, 1.999, 9.365], [5.697, 7.326, 6.286], [4.628, 10.286, 6.785], [8.384, 1.07, 5.317], [1.345, 8.489, 4.12], [5.689, 2.182, 5.633], [0.859, 2.574, 0.158], [7.534, 10.119, 0.548], [3.6, 7.712, 3.097], [9.646, 7.654, 10.433], [0.7, 0.927, 4.078], [7.854, 3.796, 6.566], [1.981, 3.753, 5.633], [8.312, 6.67, 5.184], [2.714, 5.624, 0.743], [7.076, 0.324, 7.828]]}}, "run_times": ["melt and quench on the learned potential PET-MAD-S 1.6 (with VASP's single points, to correct its pressure), 5 runs (98 to 101 atoms): 4,622 to 7,135 s each on 4 vCPUs (AMD EPYC, Intel Xeon).", "r²SCAN+rVV10 relaxation in VASP, 6 runs (98 to 101 atoms): 293 to 741 s each on 16 vCPUs (AMD EPYC, Intel Xeon).", "r²SCAN response to a field in VASP, 4 runs (98 to 101 atoms): 791 to 1,799 s each on 16 vCPUs (AMD EPYC, Intel Xeon).", "r²SCAN+rVV10 force constants in VASP, 4 runs (98 to 101 atoms): 534 to 742 s each on 16 vCPUs (AMD EPYC, Intel Xeon).", "r²SCAN+rVV10 elastic constants in VASP, 6 runs (98 to 101 atoms): 730 to 1,464 s each on 16 vCPUs (AMD EPYC, Intel Xeon).", "HSE06 levels in VASP, 4 runs (98 to 101 atoms): 159 to 302 s each on 16 vCPUs (AMD EPYC, Intel Xeon).", "r²SCAN optical spectrum in VASP, 4 runs (98 to 101 atoms): 527 to 1,118 s each on 16 vCPUs (AMD EPYC).", "melt and quench on the learned potential PET-MAD-S 1.6 (101 atoms): 3,960 s on 4 vCPUs (Intel Xeon)."]}